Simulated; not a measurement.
{"compound": "CH3GeNO", "formula": "CH3GeNO", "g_per_mol": 117.7, "smiles": "O=C=[N][GeH3]", "crystal": "The start is a measured structure (Barrow et al., 1980, Journal of the Chemical Society. Dalton Transactions, Inorganic Chemistry (1972-) 1980 1838; COD 4031376). As it's used here, it's in Pnma and is made of molecules, with 4 CH3GeNO in a primitive cell.", "method": "Plane-wave PAW DFT in VASP 6.6.1, at 520 eV, without spin–orbit coupling. rev-vdW-DF2 relaxed the crystal, with its cell and in its starting symmetry unless a mode at Γ proved clearly unstable, and the free molecule. r²SCAN-D4, r²SCAN+rVV10 and, in all but the dearest crystals, PBE0-D4 are single points on those structures. The compound is taken to stay this crystal and to evaporate whole: melting, other crystal forms, the loss of a ligand and decomposition weren't calculated, so a value doesn't show that it can be sublimed. Each molecule is in a cube that keeps it over 9 Å from its images, with a dipole correction. The crystal's k-mesh is 3×3×2 for its energies, in a primitive cell of 6.6×7.0×8.0 Å. PBE0's exact exchange is cut off at 7 Å in both phases. No larger or smaller molecule was tried in the vapour. Every method shares rev-vdW-DF2's harmonic vibrations. The crystal has no thermal expansion or disorder, which overstates the entropy of sublimation and the pressure. The gas is ideal, with one conformer and any mirror image. Above its melting point the real pressure is the liquid's, which is lower. The vibrations come from finite differences, of 0.007 Å in the gas and 0.015 Å in the crystal, in a cell of 112 atoms at one k-point, with Phonopy and no dipole–dipole correction. Imaginary modes count as real, and none as under 8 cm⁻¹. By our own approximation, each group that can turn has a weak further spring, so that its entropy tends to a free rotor's and doesn't grow without limit.", "known_errors": ["In a check against measurements, rev-vdW-DF2 met our marks for enthalpies and temperatures, but missed our mark for changes between like compounds. They're mostly halides, carbonyls, cyclopentadienyls and β-diketonates, with no amide or alkoxide. Some vibrations, single points and gases' shapes were redone after its first scores.", "On 69 measured crystals the enthalpy's mean error was 13% in rev-vdW-DF2, 13% in r²SCAN-D4, 19% in r²SCAN+rVV10 and 11% in PBE0-D4, with biases of +8%, +3%, +17% and +3%. Part of that is the measurements', as two of one compound differ by 13% on average, in the 39 that have several. In rev-vdW-DF2 the change between 92 like pairs was off by 14 kJ/mol (81% of its mean size), with the right sign in 40 of the 53 changes of 10 kJ/mol or more.", "On 29, the kelvins at which a measured pressure is reached were off by 8%, 12%, 8% and 12%, in that order of methods, and the pressures by a mean 1.0, 1.6, 1.0 and 1.7 powers of ten. For the 16 metal-organics, hypothetical packings included, log10 of the calculated pressure over the measured one averaged +1.2, +1.9, +0.1 and +2.4, and 9 M(acac)3's entropies of sublimation were 12 to 20% too high, which r²SCAN+rVV10's high enthalpies offset.", "Hypothetical packings were off by 24% in 25 enthalpies and 15% in 6 temperatures, in rev-vdW-DF2. The worst temperature, ZrBr4's, was off by -44%.", "A second DFT program, our DFT code, repeated 44 early crystals' static energies on the same structures. It differed by a mean 1.5% in r²SCAN+rVV10, but was always lower in rev-vdW-DF2: by 4 to 7% for compounds with carbon, and by up to 18% for halides.", "In small crystals, 680 eV (six tested) or finer grids (five) moved the static energies by 0.6% at most. Another 3 Å on the least vacuum and the mesh's least repeat (eleven) moved them by up to 0.3%, or 2% in SbI3. A larger cell for the vibrations moved six crystals' entropies by up to 1.6%, and their lowest optical modes by up to 7%, but in 39 whose first cell had forces of over 0.04 eV/Å it moved the entropy by up to 6%, and in 17 of those a low mode by 10 to 58%. ", "For a random 30 early molecules of over 35 atoms, a longer search of the gas's shapes, from another seed, gained at most 0.6 kJ/mol (0.3% of the static energy). "], "spin": {"net_unpaired_electrons": "0", "about": "No other spin of the crystal's own molecule was calculated."}, "sublimation": [{"change": "CH3GeNO, crystal → CH3GeNO, gas", "static_energy_kJ_per_mol": {"rev-vdW-DF2": 53.5, "r²SCAN-D4": 54.7, "r²SCAN+rVV10": 60.2, "PBE0-D4": 56.7, "range": "6.7 kJ/mol, 12% of their mean size"}, "enthalpy_at_298_K_kJ_per_mol": {"rev-vdW-DF2": 47.1, "r²SCAN-D4": 48.3, "r²SCAN+rVV10": 53.8, "PBE0-D4": 50.3, "range": "6.7 kJ/mol, 13% of their mean size"}, "entropy_at_298_K_and_1_bar_J_per_mol_K": 176, "zero_point_change_kJ_per_mol": -4.1}], "vapour_pressure_over_the_crystal": {"°C": [-125, -75, -25, 25], "log10_Pa": {"r²SCAN-D4": [-3.1, 1.4, 4.0, 5.8], "r²SCAN+rVV10": [-5.0, -0.1, 2.9, 4.8], "PBE0-D4": [-3.8, 0.9, 3.6, 5.4]}, "K_at_which_it_is_133_Pa_(1_Torr)": {"rev-vdW-DF2": 205, "r²SCAN-D4": 210, "r²SCAN+rVV10": 233, "PBE0-D4": 218, "range": "28 K, 13% of their mean size"}}, "parts_of_the_first_static_energy_kJ_per_mol": {"parting_the_rigid_molecules_in_rev-vdW-DF2": 58.1, "their_relaxing_in_the_gas_in_rev-vdW-DF2": -4.6, "the_D4_term_of_r²SCAN-D4": 21.2, "the_D4_term_of_PBE0-D4": 44.2}, "in_rev-vdW-DF2": {"mean_bonds_Å": {"measured": {"Ge–N": 1.856}, "relaxed_crystal": {"Ge–N": 1.892}, "gas": {"Ge–N": 1.846}}, "crystal": {"density_g_per_cm3": 2.145, "short_contacts_between_molecules_Å": {"Ge···N": 2.95, "Ge···C": 3.44, "Ge···Ge": 4.06}, "lowest_optical_modes_at_Γ_cm-1": "26 30 41 53 57 59 68 72 73 76 78 82", "space_group": "Pnma", "hall_symbol": "-P 2ac 2n", "cell_Å_and_degrees": [7.977, 6.559, 6.965, 90.0, 90.0, 90.0], "fractional_sites": "Ge 0.7583 0.2500 0.1968; O 0.4283 0.2500 0.7423; N 0.5571 0.2500 0.0530; C 0.4985 0.2500 0.8936; H 0.8476 0.0537 0.1385; H 0.6888 0.2500 0.4014"}, "gas": {"CH3GeNO": {"search": "The learned potential OrbMol-v2 relaxed 16 shaken starts, with any groups turned, and no other isomer tried. DFT relaxed the shape that it has in the crystal's start, and the potential's lowest. They ended within 0.3 kJ/mol.", "dipole_D": 3.13, "symmetry_within_0.3_Å": {"symmetry_number": 1}, "structure_Å": "Ge -0.598 -0.612 0.589; O 1.940 1.822 -1.359; N 0.139 0.344 -0.807; C 1.064 1.088 -1.041; H 0.461 -1.606 1.080; H -0.994 0.391 1.679; H -1.812 -1.316 -0.014"}}}, "doubts": ["Some of these results are doubtful; see the notes after them."], "notes_on_the_results": {"doubts": ["Free CH3GeNO has 1 mode under 15 cm⁻¹ in size. Unless it's only a group's turning, such a mode swings too far in the harmonic model, and each may overstate the pressure two to four times."]}, "run_times": ["r²SCAN single point on a molecule, to choose its spin, in VASP (7 atoms): 38 s on 16 vCPUs (AMD EPYC).", "rev-vdW-DF2 relaxation of a crystal and its cell in VASP (28 atoms): 164 s on 16 vCPUs (AMD EPYC).", "rev-vdW-DF2 force constants of a crystal by finite differences in VASP (112 atoms): 1,449 s on 16 vCPUs (AMD EPYC).", "phonons and free energies from the force constants, in Phonopy (28 atoms): 3 s on 4 vCPUs (AMD EPYC).", "single points on a crystal, up to r²SCAN+rVV10, in VASP (28 atoms): 90 s on 16 vCPUs (AMD EPYC).", "single points on a crystal, up to PBE0, in VASP (28 atoms): 547 s on 16 vCPUs (AMD EPYC).", "rev-vdW-DF2 single point on a molecule in its crystal's shape, in VASP (7 atoms): 79 s on 16 vCPUs (AMD EPYC).", "a search of a molecule's shapes, with the learned potential OrbMol-v2 (7 atoms): 18 s on 8 vCPUs (AMD EPYC).", "rev-vdW-DF2 relaxation of a molecule in VASP, 2 runs (7 atoms): 230 to 288 s each on 16 vCPUs (AMD EPYC, Intel Xeon).", "rev-vdW-DF2 force constants of a molecule by finite differences in VASP (7 atoms): 954 s on 16 vCPUs (Intel Xeon).", "single points on a molecule, up to r²SCAN+rVV10, in VASP (7 atoms): 186 s on 16 vCPUs (Intel Xeon).", "single points on a molecule, up to PBE0, in VASP (7 atoms): 65 s on 16 vCPUs (AMD EPYC)."]}